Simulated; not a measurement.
{"formula": "Ga2O3", "space_group": "C2/m", "property": "point defect", "of": {"defect": "interstitial Li"}, "method": {"name": "HSE06 supercell at one k-point, with the atoms relaxed from where r²SCAN left them after a search in PBEsol, and corrected for its size, with r²SCAN's changes of energy in a larger supercell of 160 atoms", "program": "VASP 6.6.1, with our DFT code for the band gap and the permittivities, and pydefect 0.10.1 for the correction", "known_error": "This sort of defect wasn't checked systematically, but donors' levels deeper than 0.1 eV were 0.3 eV from measured ones on average, and anion vacancies' 0.5 eV; those tests had no larger supercell and no relaxation in the hybrid."}, "notes": ["Charges from +1 to −1 were calculated, in a supercell of 80 atoms whose images lie 9.5 Å apart. There, at one mean-value k-point, away from Γ, VASP relaxed 20 defect structures with PBEsol, and then, with r²SCAN, the best at each charge that the defect held. A relaxation stops, often at its first step in the second functional, once it is predicted to gain under 4 meV more in the first or 8 meV in the second, and that gain is counted. One that runs out of steps may have up to 50 meV left. The size correction (after Kumagai and Oba) uses a static permittivity of 10.0 to 12.4 by axis.", "Only its likeliest places were calculated, so a lower one may have been missed. Only the nearest neighbours are listed, so longer bonds may be left out.", "The remaining notes are on the crystal's structure and ground state.", "The gap in r²SCAN is typically 20 to 30% too narrow, by our tests."], "caution": "Some of these results are doubtful; see the notes after them.", "structure": {"cell": {"a": 12.255, "b": 3.039, "c": 5.808, "beta": 103.81}, "sites": [["Ga", "4i", 0.0905, 0, 0.2948], ["Ga", "4i", 0.3413, 0, 0.1855], ["O", "4i", 0.1642, 0, 0.6092], ["O", "4i", 0.1733, 0, 0.0635], ["O", "4i", 0.4963, 0, 0.7562]], "relaxed_in": "r²SCAN", "starting_structure": "a measured one from the Crystallography Open Database"}, "values": {"host_band_gap_eV": 4.21, "stable_charges": [1, 0], "transition_levels": [{"charges": "+1/0", "above_valence_band_eV": 4.18, "below_conduction_band_eV": 0.03, "kind": "shallow donor"}]}, "ground_state": {"method": "r²SCAN", "program": "our DFT code", "energy_above_hull_meV_per_atom": 0, "magnetic_order": "none"}, "notes_on_the_results": {"notes": ["VASP then relaxed the perfect cell and two of the defect's structures in HSE06, on the same lattice. The perfect cell's atoms moved by up to 0.01 Å, which gained 0.03 eV, and the defect's structures were given the same moves beforehand. The valence-band top is the perfect cell's highest level, moved by r²SCAN's step from its k-point to the true top. The gap of 4.21 eV is HSE06's by our DFT code on r²SCAN's structure, plus the 0.03 eV by which relaxing widened it at the cell's k-point.", "With r²SCAN, VASP also relaxed the states that are stable or nearly so in a larger supercell, of 160 atoms whose images lie 12.2 Å apart, and corrected them likewise. That changed their energies by +0.03 eV at +1. HSE06 wasn't run in that cell, and its energies at those charges are given the same changes.", "As the Fermi level rises through the gap, the defect's charge goes from +1 to 0. (+1/0) is shallow: no deeper state of its electron was found, and a hydrogen-like model with a calculated band mass of 0.26 free-electron masses binds it by roughly 0.03 eV. No negative state was found to be stable in the gap.", "Counting from the valence-band top, the study from r²SCAN's energies, in HSE06's gap of 4.18 eV on r²SCAN's structure, has (+1/0) shallow, about 0.03 eV from the conduction-band bottom by a hydrogen-like model.", "At a charge of +1, it has 3 O at 1.74 to 1.85 Å.", "In HSE06 some of the charge is in a band at a charge of 0, so that state is left out.", "The defect's own relaxation in HSE06 gained 0.03 eV at +1.", "These further numbers aren't settled. A state at a charge of 0 isn't counted, since some of the charge is in a band. If it is counted, then by HSE06's own states, at +1 and 0, (+1/0) lies 0.48 eV inside the conduction band. The energy of so spread an electron depends on the cell. At its one k-point, the perfect crystal's lowest empty level lies 0.88 eV above the conduction-band bottom, and the electron gains up to 0.16 eV by exchange with itself.", "A shallow level's depth isn't the hybrid's own, since the model takes its mass and permittivity from the study in r²SCAN. HSE06 often makes so wide a gap too narrow, by a few tenths of an eV or, in the widest, by over 2 eV, so levels may lie further from one edge or both than is given, and one just inside the true gap may be missed."]}, "run_times": {"this_property": ["Our DFT code, r²SCAN single point (10 atoms, 96 k-points): 14 s on 4 vCPUs (Intel Xeon).", "Our DFT code, HSE06 single point with band energies (10 atoms, 72 k-points, bands at 5 k-points): 32 s on 16 vCPUs (Intel Xeon).", "Our DFT code, r²SCAN single point with band energies (10 atoms, 200 k-points, bands at 4 k-points): 5 s on 4 vCPUs (Intel Xeon).", "Our DFT code, r²SCAN DFPT Γ-point phonons, permittivity and Born charges with their ground state (10 atoms, 96 k-points, further k-points of its own for the field's response): 20 s on 16 vCPUs (Intel Xeon).", "pydefect, finite-size charge corrections, 22 runs: 2 to 3 s each on 4 vCPUs (AMD EPYC), summing to 45 s.", "Its runs, timed or not, include those on the perfect crystal, and the semilocal search for the defect's structures."]}}